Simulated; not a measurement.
{"formula": "Cs3Ag2VCl9", "space_group": "P-3m1", "property": "band gap", "method": {"name": "HSE06, without phonons or spin–orbit coupling", "program": "dft", "known_error": "In our tests HSE06 left no gap in two magnets that are measured to have one of about 1 eV or more."}, "notes": ["The calculation keeps the crystal's symmetry, so it could miss a gap that needs orbitals or charges to order, or atoms to pair.", "The remaining notes are on the crystal's structure and ground state.", "r²SCAN+U+rVV10 can choose the wrong magnetic order, or give one to a crystal that really has none."], "caution": "Some of these results are doubtful; see the notes after them.", "structure": {"cell": {"a": 7.223, "c": 8.884}, "sites": [["Cs", "1a", 0, 0, 0], ["Cs", "2d", "1/3", "2/3", 0.3281], ["Ag", "2d", "1/3", "2/3", 0.8347], ["V", "1b", 0, 0, 0.5], ["Cl", "3e", 0.5, 0, 0], ["Cl", "6i", 0.1576, 0.8424, 0.6548]], "relaxed_in": "r²SCAN+U+rVV10 (U = 1 eV on V)", "starting_structure": "a calculated one from the Alexandria database"}, "values": {"band_gap_eV": 0.0, "sizes_of_the_largest_moments_within_atomic_spheres_μB": {"V": 1.77, "Ag": 0.19, "Cl": 0.15}}, "ground_state": {"method": "r²SCAN+U+rVV10", "program": "dft", "energy_above_hull_meV_per_atom": 8, "band_gap_eV": 0.0, "magnetic_order": "antiferromagnetic"}, "notes_on_the_results": {"notes": ["Those differ slightly, which adds to the error of any difference between the runs, and can by itself fail a check.", "HSE06's state is the lower of two that were found with the d or f orbitals filled differently, by 45 meV per atom.", "The remaining notes are on the crystal's structure and ground state.", "The ground state's Fermi level lies about 0.1 eV below a gap of about 1.0 eV, with 2 holes between them for every 30 atoms.", "The crystal comes out as a metal with its U, which suits insulators: a U favours moments, and an order of charges or orbitals that would open a gap can be missed."]}, "run_times": {"this_property": ["HSE06 single point with band energies, with its SCF unconverged (30 atoms, 9 k-points, bands at 7 k-points, spin-polarised): 2.0 min on 32 vCPUs (Intel Xeon).", "HSE06 single point with band energies (30 atoms, 9 k-points, bands at 7 k-points, spin-polarised): 46 min on 32 vCPUs (Intel Xeon).", "PBEsol+U single point, 2 runs (30 atoms, 4 k-points, spin-polarised): 12 to 29 s each on 4 vCPUs (Intel Xeon).", "PBEsol+U search for the lowest filling of the orbitals (30 atoms, 4 k-points, spin-polarised, light settings): 9.0 min on 4 vCPUs (Intel Xeon).", "HSE06 single point with band energies (30 atoms, 9 k-points, bands at 7 k-points, spin-polarised): 4.3 min on 32 vCPUs (Intel Xeon).", "Together these used 29 vCPU-hours."]}}